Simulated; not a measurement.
{"formula": "TaNbZn2", "space_group": "P4/mmm", "property": "orbital make-up of the electronic states", "method": {"name": "r²SCAN, with Löwdin's projections of the states", "program": "our DFT code", "known_error": "In our tests on 61 crystals, our DFT code and VASP agreed within 0.05 eV on a centre and 1 point on a share nine times in ten, but another choice of orbitals often changes a share by 10 to 60% of itself, and typically moves a centre by 0.1 eV, or by 0.3 for an early metal's d and 0.7 for a metal's p."}, "notes": ["Our DFT code projects the states on free atoms' orbitals, made orthogonal by Löwdin's method, and our own script averages over energy, so counts and shares are approximate.", "A shell's centre is the mean energy of the middle 80% of its filled states, over all its element's atoms, and its marks are the means around their 10% and 90% points. Its count includes its share of the bonds, so a formally empty shell has one too.", "In our tests against measurement (in arXiv:1505.05245 and arXiv:2007.11150), r²SCAN put the d states of Zn and Cd 1.6 to 3.2 eV too high.", "Energies are from the Fermi level, and states are counted down to −17 eV. A shell may have gaps between its marks, so its centre is a mean and needn't be a level. Weight in a distant band can pull a mark far out, and the centre too.", "Densities of states are of both spins, and are converged to about 5%, except beside narrow peaks and in dips. Those at the Fermi level are averaged over about 0.1 eV, so beside a steep edge they take in its tail.", "The rest of the states lies in shells that aren't named, such as most elements' outer s, or in no orbital, as between the atoms. Most metals' empty p shells aren't projected on, so their neighbours' counts and shares take in part of that weight.", "These states are calculated without spin–orbit coupling, which would split Ta 5d."], "structure": {"cell": {"a": 3.997, "c": 3.957}, "sites": [["Ta", "1a", 0, 0, 0], ["Nb", "1c", 0.5, 0.5, 0], ["Zn", "2e", 0, 0.5, 0.5]], "relaxed_in": "r²SCAN", "starting_structure": "a calculated one from the Alexandria database"}, "values": {"filled_shells": {"Ta 5d": {"electrons_per_atom": 4.4, "centre_eV": -2.11, "lower_mark_eV": -5.4, "upper_mark_eV": -0.5}, "Nb 4d": {"electrons_per_atom": 4.8, "centre_eV": -2.09, "lower_mark_eV": -5.3, "upper_mark_eV": -0.6}, "Zn 3d": {"electrons_per_atom": 9.9, "centre_eV": -7.4, "lower_mark_eV": -7.7, "upper_mark_eV": -7.0}}, "states_at_the_fermi_level_per_eV_per_atom": 0.41, "mean_states_per_eV_per_atom_in_ranges_from_the_fermi_level": {"−1.5 to 0 eV": 0.74, "−0.3 to 0 eV": 0.4, "0 to 0.3 eV": 0.42, "0 to 1.5 eV": 0.43}, "shares_at_the_fermi_level_percent": {"Ta 5d": 45, "Nb 4d": 40, "Zn 3d": 2, "the rest": 13}, "states_at_the_fermi_level_per_eV_per_atom_of_its_element": {"Ta 5d": 0.73, "Nb 4d": 0.66, "Zn 3d": 0.014}}, "ground_state": {"method": "r²SCAN", "program": "our DFT code", "energy_above_hull_meV_per_atom": 99, "magnetic_order": "none"}, "notes_on_the_results": {"notes": ["Within 1.5 eV of the Fermi level the density of states, per eV and atom and averaged over about 0.1 eV, is highest (0.98) at −1.35 eV. It stays above half of that from −2.93 to −0.33 eV, which reaches beyond those 1.5 eV. Within 1.5 eV of the Fermi level it is lowest (0.35) at +0.95 eV."]}, "run_times": {"this_property": ["Our DFT code, r²SCAN single point with density of states (4 atoms, 9×9×9 k-mesh, 17×17×17 k-mesh for the density of states): 20 s on 4 vCPUs (AMD EPYC)."]}}